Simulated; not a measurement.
{"formula": "RbBi3O4Cl2", "space_group": "Amm2", "property": "effective masses", "method": {"name": "r²SCAN without spin–orbit coupling or phonons, as the bare bands' conductivity masses, averaged over each edge's carriers at 300 K", "program": "The DFT code and BoltzTraP2 26.3.1"}, "notes": ["A carrier's mass is the harmonic mean over directions.", "The distance to the next band is the least at one k-point, among the states within 0.1 eV of the edge.", "Spin–orbit coupling on its heavy atoms can change the masses markedly.", "Coordinates of k are in the reciprocal axes of the conventional cell.", "The remaining notes are on the crystal's structure and ground state.", "With spin–orbit coupling a gap in r²SCAN is usually too narrow, so it needn't be nearer the real one than the gap without."], "caution": "Some of these results are doubtful; see the notes after them.", "values": {"electron_mass_mₑ": 0.56, "electron_masses_by_direction_mₑ": {"along a": 0.38, "along b": 0.38, "along c": 20}, "electron_density_of_states_mass_mₑ": 1.1, "effective_density_of_conduction_states_at_300_K_per_cm3": 2.9e+19, "conduction_bottom_at": "Γ", "distance_to_the_next_conduction_band_eV": 1.01, "hole_mass_mₑ": 3.5, "hole_masses_by_direction_mₑ": {"along b": 1.8, "along c": 6.3, "along a": 7.5}, "hole_density_of_states_mass_mₑ": 9.7, "effective_density_of_valence_states_at_300_K_per_cm3": 7.6e+20, "valence_top_at": "near k = (0.33, 0.33, 1)", "distance_to_the_next_valence_band_eV": 0.02}, "structure": {"cell": {"a": 5.587, "b": 5.567, "c": 13.299}, "sites": [["Rb", "2a", 0, 0, 0], ["Bi", "2a", 0, 0, 0.2743], ["Bi", "2b", 0.5, 0, 0.4384], ["Bi", "2b", 0.5, 0, 0.7716], ["O", "8f", 0.2618, 0.2386, 0.3546], ["Cl", "2a", 0, 0, 0.6397], ["Cl", "2b", 0.5, 0, 0.1258]], "relaxed_in": "r²SCAN", "starting_structure": "a calculated one, made by putting other elements into a structure from the Materials Project or the Crystallography Open Database and relaxing it with the learned potential PET-OMat"}, "ground_state": {"method": "r²SCAN", "program": "dft", "energy_above_hull_meV_per_atom": 17, "magnetic_order": "none"}, "notes_on_the_results": {"notes": ["With spin–orbit coupling the conduction bottom is at a point near k = (0.07, 0, 0.97), so the electrons' masses may differ from these.", "The remaining notes are on the crystal's structure and ground state.", "Without spin–orbit coupling, a wide gap in r²SCAN of an oxide of Bi is typically within about 10% of the measured edge of absorption."], "on_the_method": {"known_error": "We have no test on bands as narrow as its holes', whose masses depend strongly on the functional, and whose real carriers often hop as small polarons."}}, "run_times": {"this_property": ["r²SCAN single point with band energies, 2 runs (10 atoms, 48 k-points): 10 s (bands at 1 k-point) and 18 s (bands at 62 k-points) on 4 vCPUs (Intel Xeon).", "r²SCAN single point with band energies, 5 runs (10 atoms, 48 k-points): from 16 s (bands at 136 k-points) to 26 s (bands at 320 k-points) on 16 vCPUs (Intel Xeon), summing to 1.8 min.", "BoltzTraP2, band interpolation and Boltzmann transport (10 atoms, 4 bands, 700 irreducible k-points): 21 s on 4 vCPUs (AMD EPYC).", "Together these used 32 vCPU-minutes."]}}